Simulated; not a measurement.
{"formula": "Sr2Au5Al3", "space_group": "Ibam", "property": "optical response and colour of a metal", "method": {"name": "r²SCAN", "program": "dft", "known_error": "In our tests on 21 metals, its reflectance near 633 nm missed the measured one by 4 percentage points in the median, but by 19 to 28 in copper, TiN and AuAl₂, and in an earlier test by 38 in VN."}, "notes": ["The spectrum is that of independent particles, without local fields or spin–orbit coupling. The free electrons' damping isn't calculated, but taken as 0.1 eV. The transitions between bands are smeared by 0.1 eV, and their lifetimes, which would smooth peaks and dips, are left out.", "A reflectance is a flat surface's at normal incidence, and the colour is that of its mirror reflection in daylight. They and ε are means over polarisations. The film is free-standing and has that mean ε, and the sunlight is AM1.5G. The sphere is far smaller than the wavelength, and a value for a range is a mean over photon energy.", "r²SCAN puts the filled d bands of Au too high, so any transitions from them begin too low, in a true metal by some tenths of an eV.", "The lowest plasmon is taken as the first energy at which ε₁ rises through zero with an ε₂ under 2, or under 5 if that zero is sharp. The strongest peak of energy loss can lie far higher. Over 8 eV ε₁ often grazes zero, so the plasmon can be many eV wide, and another zero could have counted. Its energy hasn't been tested against measurement."], "values": {"unscreened_plasma_energy_of_free_electrons_eV": 3.97, "least_unscreened_plasma_energy_over_polarisations_eV": 3.65, "polarisation_of_plasmon_and_onset": "along c", "lowest_plasmon_eV": 8.65, "interband_onset_eV": null, "reflectance_percent": {"450 nm": 65, "550 nm": 70, "633 nm": 72, "650 nm": 71}, "permittivity_at_633_nm": {"ε1": -14, "ε2": 15}, "interband_ε2": {"0.5 eV": 130, "0.75 eV": 71, "1 eV": 41, "1.25 eV": 27, "1.5 eV": 23, "2 eV": 14, "3 eV": 5.6, "5 eV": 4.5}, "plasmonic_quality_−ε1/ε2_at_633_nm": 0.93, "colour_CIELAB": {"L*": 87, "a*": 1, "b*": 4, "C*": 4}, "sunlight_absorbed_by_an_opaque_piece_percent": 27, "daylight_through_a_10_nm_film_percent": 32, "width_of_hyperbolic_range_eV": 0.0, "absorption_of_a_small_sphere_in_water_um2_per_um3": {"400 to 700 nm": 24, "700 to 1350 nm": 3.8}, "mean_interband_ε2_from_800_to_2500_nm": 51}, "structure": {"cell": {"a": 10.651, "b": 12.663, "c": 6.397}, "sites": [["Sr", "8j", 0.2352, 0.1341, 0], ["Au", "4a", 0, 0, 0.25], ["Au", "8g", 0, 0.2667, 0.25], ["Au", "8j", 0.1597, 0.4004, 0], ["Al", "4b", 0.5, 0, 0.25], ["Al", "8j", 0.1054, 0.8666, 0]], "relaxed_in": "r²SCAN", "starting_structure": "a calculated one from the Alexandria database"}, "ground_state": {"method": "r²SCAN", "program": "dft", "energy_above_hull_meV_per_atom": 48, "magnetic_order": "none"}, "notes_on_the_results": {"notes": ["The free electrons' plasma energy is 3.97 eV (3.8 along a, 3.7 along b and 4.4 along c). The plasmon is given for light polarised along c, where the crystal conducts best. That polarisation's ε₁ first rises through zero at 5.27 eV, but with an ε₂ of 3.9 that is too damped to count as a plasmon. With such a loss a zero counts only if its width is under a fifth of its energy, and this one's width is 5.15 eV. The lowest zero that is sharp, or has little loss, is the plasmon at 8.65 eV.", "Up to 8 eV, the mean ε₂ of the transitions between bands has a local peak of 4.7 at 5.2 eV. For light polarised along c, the ε₂ of the transitions between bands is already over 1 at 0.3 eV, the lowest energy that is looked at, so no onset is given. A clear window, in which it stays under 1 just above the plasmon, is looked for only where the plasmon lies under 5 eV.", "At 633 nm, depending on the polarisation, it reflects 71% along a, 73% along b and 71% along c, a contrast of 3 points by the unrounded values.", "Between 0.5 and 5 eV, a small sphere of it in water absorbs with its most prominent peak at 3.68 eV, where its cross-section for each volume is 86 μm² per μm³ and ε is −2.7 + 3.7i for the polarisation that absorbs most. The sphere's plasmon needs ε₁ near −3.5 and a small ε₂.", "From 3.88 eV to 5.75 eV, ε₁ is negative for one polarisation and positive for another. But to count as hyperbolic it has to be larger in size than ε₂ in both, and no such range is 0.05 eV wide. Within that stretch it comes nearest at 4.44 eV, where ε is 0.79 + 4.6i along a, −0.88 + 3.4i along b and −0.77 + 4.0i along c."]}, "run_times": {"this_property": ["r²SCAN single point with independent-particle optics (20 atoms, 144 k-points, 268 bands, k·p interpolation between the k-points): 57 s on 16 vCPUs (AMD EPYC)."]}}